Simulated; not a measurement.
{"formula": "Y2ScInS6", "space_group": "R3", "property": "doping limits", "method": {"name": "r²SCAN supercells of the charged native defects, at one k-point, corrected for their size, and set against HSE06's band edges", "program": "VASP 6.6.1, with our DFT code for the band edges and the permittivity, and pydefect 0.10.1 for the correction", "known_error": "Where two crystals' limits differed by 0.75 eV or more, the one with the lower value had reached the higher measured carrier density in 26 of 26 p-type pairs, mostly against three oxides, and 36 of 47 n-type ones, and in wide gaps the limits can be too hopeful by 0.7 eV or more."}, "notes": ["A limit is the Fermi level at which the first of these native defects costs nothing, and says nothing of whether a dopant dissolves or is shallow.", "The remaining notes are on the crystal's structure and ground state.", "The gap in r²SCAN is typically 20 to 30% too narrow, by our tests."], "caution": "Some of these results are doubtful; see the notes after them.", "structure": {"cell": {"a": 6.731, "c": 17.961}, "sites": [["Y", "3a", 0, 0, 0], ["Y", "3a", 0, 0, 0.4954], ["Sc", "3a", 0, 0, 0.6978], ["In", "3a", 0, 0, 0.2024], ["S", "9b", 0.0415, 0.348, 0.7683], ["S", "9b", 0.0427, 0.684, 0.2684]], "relaxed_in": "r²SCAN", "starting_structure": "a calculated one from the Alexandria database"}, "values": {"host_band_gap_eV": 2.65, "p_type_limit_above_valence_band_eV": 0.83, "n_type_limit_below_conduction_band_eV": 0.16, "growth_for_these_limits": "the best for each doping"}, "ground_state": {"method": "r²SCAN", "program": "our DFT code", "energy_above_hull_meV_per_atom": 52, "magnetic_order": "none"}, "notes_on_the_results": {"notes": ["The limits are from vacancies of Y, Sc, In and S; interstitial Y, Sc, In and S; the antisites S on Y, S on Sc, S on In, Y on S, Sc on S, In on S, In on Y and In on Sc. Net charges are in brackets, with any spin. With its electrons paired, each is taken at its usual charges, or, if it has none, at growing charges of both signs, up to one that is too great for it, and beyond 4 only as far as its ions' full charges lead. Unpaired electrons are tried where one of those states has a level for them. A listed state needn't be the defect's stable one anywhere in the gap, and at a high charge may include carriers that the host traps beside it. The supercell has 50 atoms, and its images lie 9.8 Å apart. There, at one mean-value k-point, away from Γ, VASP relaxed 130 defect structures with PBEsol, and then, with r²SCAN, each defect's best at each charge that it held. A relaxation stops, often at its first step in the second functional, once it is predicted to gain under 4 meV more in the first or 8 meV in the second, and that gain is counted. One that runs out of steps may have up to 50 meV left. The size correction (after Kumagai and Oba) uses a static permittivity of 18 to 20 by axis.", "Aligned by the mean electrostatic potential, HSE06's valence-band top lies 0.36 eV below r²SCAN's, and its conduction-band bottom 0.22 eV above r²SCAN's, whose gap is 2.06 eV with the supercell's settings. The chemical potentials are bounded by the crystal's competing phases, calculated in our DFT code with r²SCAN at 0 K. Any lower form of its own formula is ignored. These energies put the crystal 52 meV per atom above its competing phases of other formulas, so it is taken as level with them, which narrows the chemical potentials' range or fixes them. No growth is in equilibrium with so unstable a crystal. Its own atoms' chemical potentials are on average 0.05 eV higher than those that are used, and one element's may be many times that, which could shift a limit either way.", "p-type limit: 0.83 eV, counted from the valence-band top into the gap. With the Fermi level there, interstitial In (3+) and interstitial Sc (3+) cost nothing. This is with chemical potentials, counted from the elements at 0 K, of −6.02 eV for Y, −5.53 eV for Sc, −1.92 eV for In and 0.00 eV for S, in equilibrium with elemental S, solid In₂S₃ from the Materials Project, solid Y₂S₃ (structure by analogy) and solid YSc₃S₆ from our own calculations.", "In that growth, with the Fermi level at the valence-band top, the formation energies, in the order in which the donors would pin it, are −2.48 eV for interstitial In (3+), −2.48 eV for interstitial Sc (3+), −2.09 eV for interstitial Y (3+), −2.06 eV for Sc on S (5+), −1.60 eV for In on S (5+), −0.39 eV for the S vacancy (2+), −0.72 eV for Y on S (5+), −0.42 eV for In on S (4+, spin 1/2), −0.20 eV for interstitial In (2+, spin 1/2), −0.25 eV for Sc on S (4+, spin 1/2), 0.11 eV for S on Y (3+), 0.13 eV for In on S (3+), 0.24 eV for Y on S (4+, spin 1/2), 0.58 eV for Sc on S (3+), 0.51 eV for S on Sc (2+, spin 1/2), 1.01 eV for Y on S (3+), 1.24 eV for S on Y (2+, spin 1/2), 0.81 eV for S on Sc (+), 0.93 eV for S on In (+), 1.91 eV for In on S (2+, spin 1/2), 1.14 eV for S on Y (+), 1.34 eV for interstitial In (+), 2.74 eV for Sc on S (2+, spin 1/2), 2.94 eV for Y on S (2+, spin 1/2), 3.55 eV for In on S (+), 5.11 eV for Sc on S (+) and 5.57 eV for Y on S (+). Where a defect costs more at a greater charge, by these energies it never takes that charge with the Fermi level in the gap. Interstitial In (3+) has 6 S at 2.60 to 2.70 Å and 1 Sc at 3.09 Å.", "n-type limit: 0.16 eV, counted from the conduction-band bottom into the gap. With the Fermi level there, the Sc vacancy (3−) costs nothing. This is with chemical potentials, counted from the elements at 0 K, of −4.48 eV for Y, −3.99 eV for Sc, −0.38 eV for In and −1.03 eV for S, in equilibrium with solid In₂S₃ from the Materials Project, solid Y₂S₃ (structure by analogy), solid YSc₃S₆ from our own calculations and solid InS from the Materials Project. The limit depends on how stable solid Y₂S₃ and solid YSc₃S₆ really are, for which only a predicted structure was used.", "In that growth, with the Fermi level at the conduction-band bottom, the formation energies, in the order in which the acceptors would pin it, are −0.48 eV for the Sc vacancy (3−), −0.36 eV for the In vacancy (3−), 0.12 eV for the Y vacancy (3−), 1.29 eV for S on Sc (3−), 1.59 eV for S on Y (3−), 1.40 eV for interstitial S (2−), 1.72 eV for the Sc vacancy (2−, spin 1/2), 1.78 eV for the In vacancy (2−, spin 1/2), 1.88 eV for the Y vacancy (2−, spin 1/2), 2.65 eV for S on Sc (2−, spin 1/2), 2.86 eV for S on Y (2−, spin 1/2), 2.08 eV for interstitial S (−, spin 1/2), 3.26 eV for S on Sc (−), 3.57 eV for S on Y (−) and 3.62 eV for In on S (−). Around the Sc vacancy (3−), its 6 nearest S (at first 2.55 to 2.65 Å away) move about 0.1 Å outwards.", "HSE06 often falls short in a gap this wide. DD-RSH-CAM, a hybrid whose exact exchange follows the crystal's screening in r²SCAN, puts the band edges 3.1 eV apart, by our DFT code and without spin–orbit coupling. With its edges in place of HSE06's, the same defects would give a p-type limit of 0.96 eV and an n-type limit of 0.46 eV. In our tests on four oxides and nitrides, published n-type limits lay within about 0.2 eV of DD-RSH-CAM's, and three p-type ones between the two hybrids'.", "S on Sc (3+), S on In (3+) and S on In (2+) are left out, since each doesn't hold that charge here, and takes electrons from the valence band or from distant atoms. The S vacancy (2−), the S vacancy (−), S on Y (5−), S on Y (4−), S on Sc (5−), S on Sc (4−), Y on S (−), Sc on S (−), In on S (3−), In on S (2−), In on Y (2−), In on Y (−), In on Sc (2−) and In on Sc (−) are left out, since each doesn't hold that charge here, and gives electrons to the conduction band or to distant atoms. Whether a defect holds a charge was tested only in PBEsol or r²SCAN, so a state that is left out might be held with the Fermi level between r²SCAN's band edge and HSE06's. The n-type limit lies beyond r²SCAN's own band edge, so such a state could pin the Fermi level sooner. A hole or an electron in a wide orbital that is made of a band's own states is taken to move with that band's edge from r²SCAN to HSE06. The formation energies above include that change, which is 0.22 eV for interstitial In (2+, spin 1/2), 0.36 eV for S on Y (2+, spin 1/2), 0.44 eV for Y on S (+), 0.44 eV for Sc on S (+), 0.22 eV for Sc on S (2+, spin 1/2), 0.36 eV for the Sc vacancy (2−, spin 1/2), 0.36 eV for the In vacancy (2−, spin 1/2) and 0.44 eV for In on S (−)."]}, "run_times": {"this_property": ["Our DFT code, r²SCAN single point (10 atoms, 50 k-points): 8 s on 4 vCPUs (Intel Xeon).", "Our DFT code, HSE06 single point with band energies (10 atoms, 50 k-points, bands at 2 k-points): 43 s on 16 vCPUs (AMD EPYC).", "Our DFT code, r²SCAN single point with band energies (10 atoms, 98 k-points, bands at 4 k-points): 13 s on 4 vCPUs (Intel Xeon).", "Our DFT code, r²SCAN DFPT Γ-point phonons, permittivity and Born charges with their ground state (10 atoms, 4×4×4 k-mesh, further k-points of its own for the field's response): 39 s on 16 vCPUs (Intel Xeon).", "pydefect, finite-size charge corrections, 172 runs: 1 to 3 s each on 4 vCPUs, summing to 6.7 min.", "Our DFT code, r²SCAN DFPT permittivity and Born charges with their ground state (10 atoms, 4×4×4 k-mesh, further k-points of its own for the field's response): 7 s on 16 vCPUs (AMD EPYC).", "Our DFT code, RPA@r²SCAN dielectric matrix at one q-point with its ground state (10 atoms, 4 k-points, 980 empty bands, 150 eV screening cutoff): 20 s on 16 vCPUs (Intel Xeon).", "Our DFT code, DD-RSH-CAM single point (10 atoms, 50 k-points): 65 s on 16 vCPUs (Intel Xeon).", "Our DFT code, DD-RSH-CAM's screened stand-in single point with band energies (10 atoms, 50 k-points, bands at 2 k-points): 53 s on 16 vCPUs (AMD EPYC).", "Its runs, timed or not, include those on the perfect crystal, and any on an element, but not those behind its hull of competing phases."]}}